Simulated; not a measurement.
{"material": "amorphous Si₇₁Ba₂₉ oxynitride with 45% N", "family": "silicate glasses and oxynitrides", "design": {"base": "Si", "second": "Ba", "second_percent": 29, "third": null, "third_percent": 0, "fourth": null, "fourth_percent": 0, "nitrogen": 45}, "nominal_atomic_percent": {"Ba": 12.1, "N": 26.22, "O": 32.04, "Si": 29.63}, "method": "One cell of this glass, which learned potentials quenched from the melt and DFT then relaxed. One cell's values scatter about the glass's. Springs kept the hot anions from pairing. So fast a quench leaves more disorder than a real glass has, and the composition may really crystallise or unmix. VASP then calculated the cells in r²SCAN+rVV10 at one k-point, without spin. A cell counts as relaxed if no force is over 0.15 eV/Å. A learned potential proposes how the ions follow a strain or a field, and directions in which it slides are pinned. That can leave one cell's modulus a fifth too high. The moduli are Voigt's averages, an upper bound. Neighbours are counted within 1.32 times the cation's usual distance to its three nearest anions, and their means are over the cations. The mean bond length averages each kind of bond's median. The formation energy is from the elements' crystals and molecules, whose runs had their own cutoff and k-meshes, with no correction. The electrons' responses are plain r²SCAN's. The spectrum is of independent electrons on a finer mesh, with the empty bands raised by HSE06's shift. Tauc's line is fitted where α is 30,000 to 200,000 per cm, and no gap is given where it ends well below the cells' lowest transitions. The index is at 633 nm, from ε∞ in a finite field, with that spectrum's dispersion.", "check_against_measurements": {"summary": "Against measurements on dense films and bulk glasses of oxides and oxynitrides, this method's mean error, and its root-mean-square error in a change, were: density 1% low and 5% (45 cases); Young's modulus 18% low and 21% (29 cases); index 1% high and 3% (34 cases); dielectric constant κ 3% low and 37% (76 cases); Tauc gap 13% low and 23% (31 cases, and 1 with no value). Over amorphous materials of all sorts, they were 1% high and 2% for 50 bond lengths, and 1% high and 13% for 53 coordination numbers. No formation energy or thermal conductivity was compared.", "properties": {"density": {"bar": "met", "least_change_taken_as_resolved": "12%"}, "Young's modulus": {"bar": "missed, with an error in a change of 21% (23% among films), against a bar of 11% and 64% for predicting no change", "least_change_taken_as_resolved": "26%"}, "refractive index": {"bar": "missed, with an error in a change of 4.1% among films, against a bar of 3.5% and 19% for predicting no change", "least_change_taken_as_resolved": "7%"}, "dielectric constant κ": {"bar": "missed, with an error in a change of 37% (45% among films), against a bar of 15% and 90% for predicting no change", "least_change_taken_as_resolved": "45%"}, "Tauc gap": {"bar": "missed, with an error in a change of 23%, against a bar of 9% and 39% for predicting no change", "least_change_taken_as_resolved": "26%"}, "mean bond length": {"bar": "missed, with an error in a change of 2.7% among films, against a bar of 2% and 22% for predicting no change", "least_change_taken_as_resolved": "4%"}, "mean coordination number": {"bar": "missed, with an error in a change of 13% (15% among films), against a bar of 10% and 69% for predicting no change", "least_change_taken_as_resolved": "17%"}}}, "atoms_in_the_cell": {"Ba": 12, "N": 26, "O": 31, "Si": 29}, "density_g_per_cm3": 3.84, "youngs_modulus_gpa": 95.924, "mean_coordination": 5.098, "mean_bond_length_angstrom": 2.237, "formation_energy_ev_per_atom": -2.228, "bulk_modulus_gpa": 71.187, "shear_modulus_gpa": 37.605, "failures": [], "structure_from_the_learned_potential": {"cubic_cell_side_angstrom": 11.28, "positions_angstrom": {"Ba": [[3.319, 8.553, 2.479], [6.072, 5.068, 8.682], [3.432, 4.355, 1.085], [10.979, 1.229, 0.237], [6.816, 1.941, 5.384], [10.044, 10.033, 6.155], [8.678, 9.783, 9.461], [6.565, 1.002, 1.61], [10.392, 2.838, 8.036], [1.056, 6.722, 8.754], [8.585, 6.713, 2.686], [3.83, 4.825, 5.303]], "N": [[9.674, 7.516, 8.769], [3.255, 0.385, 4.299], [5.437, 10.278, 3.411], [0.787, 8.552, 10.666], [9.825, 9.121, 0.896], [11.269, 6.329, 4.073], [9.916, 8.872, 3.724], [5.457, 7.4, 6.719], [9.202, 4.631, 4.553], [4.666, 0.047, 10.832], [10.71, 2.535, 3.235], [10.427, 6.408, 0.048], [8.009, 6.398, 6.481], [6.906, 0.432, 8.267], [1.574, 1.83, 8.319], [1.96, 10.799, 6.687], [8.214, 2.322, 3.012], [6.089, 2.443, 10.219], [1.067, 8.688, 5.044], [0.722, 7.714, 2.165], [0.697, 3.989, 5.332], [4.324, 1.266, 8.285], [7.697, 6.878, 10.969], [4.96, 6.627, 0.332], [2.016, 10.897, 0.652], [4.876, 9.71, 8.472]], "O": [[2.098, 10.492, 9.276], [4.185, 7.116, 9.01], [11.004, 3.696, 10.879], [3.5, 8.851, 10.761], [8.89, 5.244, 9.021], [3.321, 2.068, 10.794], [6.985, 8.176, 4.502], [3.673, 9.239, 5.135], [7.998, 3.717, 6.874], [2.478, 6.165, 10.794], [2.692, 5.987, 3.108], [9.939, 0.112, 2.441], [6.119, 9.067, 10.872], [0.795, 1.279, 5.048], [5.263, 11.101, 6.113], [4.813, 2.687, 3.694], [3.061, 2.133, 6.126], [3.621, 3.905, 7.962], [9.513, 4.49, 1.755], [10.514, 5.668, 6.81], [3.837, 1.3, 1.828], [6.427, 4.696, 4.978], [2.798, 8.239, 7.249], [10.962, 11.242, 8.411], [8.723, 1.488, 10.033], [6.372, 8.046, 2.0], [7.766, 9.062, 6.903], [7.855, 10.04, 2.596], [9.18, 0.765, 4.994], [0.786, 4.939, 1.694], [2.186, 2.714, 3.347]], "Si": [[9.494, 9.777, 2.388], [11.096, 8.024, 0.643], [0.087, 8.078, 3.856], [6.358, 7.571, 0.362], [4.507, 10.579, 4.735], [4.834, 9.779, 10.176], [7.261, 1.54, 9.436], [9.223, 6.303, 7.687], [3.288, 0.643, 0.449], [1.283, 0.169, 8.215], [4.663, 1.574, 9.913], [3.552, 1.786, 3.37], [9.334, 3.588, 3.134], [1.865, 9.754, 10.69], [7.841, 4.84, 5.694], [9.509, 1.281, 3.528], [6.639, 9.154, 3.232], [4.419, 8.168, 7.726], [0.765, 2.733, 4.262], [5.343, 11.244, 7.753], [9.117, 6.57, 10.151], [10.76, 4.835, 0.667], [2.23, 0.801, 5.612], [10.794, 5.143, 5.211], [3.754, 7.07, 10.591], [3.066, 2.399, 7.773], [2.262, 9.215, 6.014], [1.12, 6.128, 2.777], [6.997, 7.853, 6.203]]}}, "structure_relaxed_by_dft": {"cubic_cell_side_angstrom": 11.284, "positions_angstrom": {"Ba": [[3.287, 8.602, 2.474], [6.083, 5.097, 8.685], [3.45, 4.366, 1.099], [10.974, 1.211, 0.219], [6.83, 1.937, 5.384], [10.044, 10.026, 6.157], [8.639, 9.776, 9.467], [6.561, 1.004, 1.617], [10.383, 2.834, 8.04], [1.068, 6.679, 8.779], [8.601, 6.724, 2.675], [3.833, 4.802, 5.283]], "N": [[9.696, 7.525, 8.761], [3.253, 0.372, 4.293], [5.443, 10.291, 3.409], [0.791, 8.55, 10.662], [9.82, 9.114, 0.902], [0.002, 6.327, 4.078], [9.924, 8.872, 3.729], [5.457, 7.388, 6.731], [9.214, 4.638, 4.552], [4.659, 0.053, 10.841], [10.725, 2.544, 3.239], [10.431, 6.41, 0.043], [8.019, 6.41, 6.476], [6.907, 0.442, 8.278], [1.563, 1.833, 8.294], [1.96, 10.794, 6.689], [8.232, 2.319, 3.012], [6.071, 2.46, 10.231], [1.085, 8.684, 5.026], [0.711, 7.708, 2.157], [0.702, 3.984, 5.355], [4.315, 1.261, 8.291], [7.707, 6.915, 10.95], [4.976, 6.642, 0.332], [2.016, 10.887, 0.666], [4.877, 9.713, 8.475]], "O": [[2.087, 10.516, 9.286], [4.169, 7.123, 9.022], [10.99, 3.691, 10.862], [3.499, 8.859, 10.764], [8.895, 5.257, 9.023], [3.296, 2.07, 10.793], [6.99, 8.177, 4.509], [3.688, 9.239, 5.148], [8.006, 3.72, 6.88], [2.477, 6.182, 10.835], [2.701, 5.996, 3.097], [9.967, 0.109, 2.445], [6.118, 9.09, 10.889], [0.799, 1.272, 5.041], [5.269, 11.113, 6.114], [4.844, 2.66, 3.689], [3.065, 2.127, 6.122], [3.629, 3.903, 7.965], [9.515, 4.487, 1.746], [10.52, 5.668, 6.808], [3.83, 1.312, 1.822], [6.436, 4.692, 4.977], [2.79, 8.234, 7.258], [10.95, 11.234, 8.408], [8.695, 1.444, 10.099], [6.389, 8.055, 2.003], [7.751, 9.07, 6.924], [7.867, 10.054, 2.606], [9.194, 0.758, 4.998], [0.784, 4.934, 1.686], [2.205, 2.724, 3.365]], "Si": [[9.506, 9.785, 2.393], [11.1, 8.03, 0.636], [0.091, 8.077, 3.848], [6.368, 7.591, 0.36], [4.513, 10.583, 4.74], [4.831, 9.791, 10.179], [7.248, 1.549, 9.457], [9.233, 6.315, 7.681], [3.277, 0.644, 0.445], [1.27, 0.175, 8.21], [4.651, 1.583, 9.916], [3.56, 1.776, 3.374], [9.344, 3.59, 3.134], [1.86, 9.761, 10.693], [7.853, 4.844, 5.694], [9.529, 1.284, 3.529], [6.646, 9.164, 3.239], [4.416, 8.168, 7.734], [0.774, 2.735, 4.272], [5.345, 11.251, 7.757], [9.128, 6.583, 10.143], [10.762, 4.834, 0.656], [2.23, 0.792, 5.612], [10.806, 5.139, 5.211], [3.757, 7.081, 10.608], [3.065, 2.398, 7.769], [2.268, 9.209, 6.015], [1.123, 6.125, 2.768], [6.995, 7.854, 6.211]]}}, "run_times": ["melt and quench on the learned potential PET-MAD-S 1.6 (with VASP's single points, to correct its pressure), 6 runs (98 to 101 atoms): 7,018 to 7,620 s each on 4 vCPUs (AMD EPYC).", "r²SCAN+rVV10 relaxation in VASP, 6 runs (98 to 101 atoms): 374 to 2,406 s each on 16 vCPUs (AMD EPYC).", "r²SCAN response to a field in VASP, 4 runs (98 to 101 atoms): 1,757 to 2,106 s each on 16 vCPUs (AMD EPYC).", "r²SCAN+rVV10 force constants in VASP, 4 runs (98 to 101 atoms): 460 to 756 s each on 16 vCPUs (AMD EPYC).", "r²SCAN+rVV10 elastic constants in VASP, 6 runs (98 to 101 atoms): 737 to 1,365 s each on 16 vCPUs (AMD EPYC, Intel Xeon).", "HSE06 levels in VASP, 4 runs (98 to 101 atoms): 148 to 225 s each on 16 vCPUs (AMD EPYC, Intel Xeon).", "r²SCAN optical spectrum in VASP, 4 runs (98 to 101 atoms): 437 to 1,019 s each on 16 vCPUs (AMD EPYC, Intel Xeon)."]}